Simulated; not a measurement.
{"series": "Capture at the levels of O_N–v_N in wurtzite AlN", "what_changes": "the charge", "about": "These values are gathered from the members' own records, and the series may have further members that aren't given here. A pair of members is compared in the methods that have both. The methods disagree on it if two put it in opposite orders, each by more than any stated margin, and it's otherwise too close to tell if one is within that margin. Signs are counted likewise. A percentage is null where the mean size is within the margin. Agreement between methods doesn't show that they're right.", "quantities": [{"quantity": "the level above the valence band, in eV", "methods_and_checks": ["DFT, in supercells of 120 to 224 sites, with the screened hybrid HSE06, r²SCAN with 1/ε∞ of exact exchange (DD-r²SCAN), the middle-range hybrid HISS and plain r²SCAN. Each has its own band edges and its own curves, along the line between the two charges' minima. A small v is a vacancy. HSE06's levels passed their lab check, missing 55 measured ones, mostly in Si, Ge and GaN, by 0.13 eV on average (10% of the gap), while HISS's and r²SCAN's failed it. HSE06's differences within a host missed by 0.14 eV, nearly their own mean size, its only three in oxides were about 0.4 eV too shallow, and no gate oxide or silicon nitride was checked."], "members": [{"member": "(+3/+2)", "note": "+3 is never the stable charge. Its own record has further notes. It's outside the gap in r²SCAN.", "DD-r²SCAN": 1.09, "HISS": 1.04, "r²SCAN": -0.03}, {"member": "(+2/+1)", "note": "Its own record has further notes.", "HSE06": 3.52, "DD-r²SCAN": 4.02, "HISS": 4.11, "r²SCAN": 2.9}, {"member": "(+1/0)", "HSE06": 3.9, "DD-r²SCAN": 4.58, "HISS": 4.54, "r²SCAN": 3.44}, {"member": "(-1/-2)", "note": "Its own record has further notes.", "HSE06": 5.15, "DD-r²SCAN": 5.82, "HISS": 5.77, "r²SCAN": 4.66}]}, {"quantity": "the mean of the two charges' relaxation energies, in eV", "methods_and_checks": ["DFT, in supercells of 120 to 224 sites, with the screened hybrid HSE06, r²SCAN with 1/ε∞ of exact exchange (DD-r²SCAN), the middle-range hybrid HISS and plain r²SCAN. Each has its own band edges and its own curves, along the line between the two charges' minima. A small v is a vacancy. These missed their lab check: 20 in HSE06, mostly in GaN, were too large by 0.17 eV on average (53% of their mean), as an offset and not a factor, though changes within a host were good to 28%."], "members": [{"member": "(+3/+2)", "note": "+3 is never the stable charge. Its own record has further notes.", "HSE06": 1.29, "DD-r²SCAN": 1.34, "HISS": 1.4, "r²SCAN": 1.22}, {"member": "(+2/+1)", "note": "Its own record has further notes.", "DD-r²SCAN": 0.96, "HISS": 0.99, "r²SCAN": 0.9}, {"member": "(+1/0)", "HSE06": 0.84, "DD-r²SCAN": 0.89, "r²SCAN": 0.83}, {"member": "(-1/-2)", "note": "Its own record has further notes.", "HSE06": 0.69, "DD-r²SCAN": 0.74, "HISS": 0.76, "r²SCAN": 0.69}]}, {"quantity": "the classical barrier to capturing an electron, in eV, where the level is in the gap and the curves give one under 2.5", "methods_and_checks": ["DFT, in supercells of 120 to 224 sites, with the screened hybrid HSE06, r²SCAN with 1/ε∞ of exact exchange (DD-r²SCAN), the middle-range hybrid HISS and plain r²SCAN. Each has its own band edges and its own curves, along the line between the two charges' minima. A small v is a vacancy. These missed their lab check: half of 16 in HSE06 were 0.12 to 2.3 eV where the measured activation energy is under 0.09, so a high one doesn't show that the real capture is slow."], "members": [{"member": "(+3/+2)", "note": "+3 is never the stable charge. Its own record has further notes. HSE06's is over 2.5."}, {"member": "(+2/+1)", "note": "Its own record has further notes. HSE06's, DD-r²SCAN's, HISS's and r²SCAN's rest on an extended curve."}, {"member": "(+1/0)", "note": "HSE06's rests on an extended curve."}, {"member": "(-1/-2)", "note": "Its own record has further notes.", "HSE06": 0.02, "DD-r²SCAN": 0.0, "HISS": 0.0, "r²SCAN": 0.07}]}, {"quantity": "the classical barrier to capturing a hole, in eV, where the level is in the gap and the curves give one under 2.5", "methods_and_checks": ["DFT, in supercells of 120 to 224 sites, with the screened hybrid HSE06, r²SCAN with 1/ε∞ of exact exchange (DD-r²SCAN), the middle-range hybrid HISS and plain r²SCAN. Each has its own band edges and its own curves, along the line between the two charges' minima. A small v is a vacancy. These missed their lab check: half of 16 in HSE06 were 0.12 to 2.3 eV where the measured activation energy is under 0.09, so a high one doesn't show that the real capture is slow."], "members": [{"member": "(+3/+2)", "note": "+3 is never the stable charge. Its own record has further notes.", "DD-r²SCAN": 0.01, "HISS": 0.02}, {"member": "(+2/+1)", "note": "Its own record has further notes."}, {"member": "(+1/0)", "note": "HSE06's is over 2.5."}, {"member": "(-1/-2)", "note": "Its own record has further notes. HSE06's is over 2.5."}]}]}